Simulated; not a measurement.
{"formula": "Cs2ZnGe3S8", "space_group": "P2_1/c", "property": "the gap, split-off energies, and Rashba and valley splittings of an insulator", "method": {"name": "a study of the band edges with spin–orbit coupling, starting from the crystal as relaxed in r²SCAN+rVV10", "program": "dft", "settings": {"functional": "r2SCAN"}, "run_in": "r²SCAN with spin–orbit coupling", "as_run": ["The DFT code calculated the crystal again in r²SCAN with spin–orbit coupling, self-consistently and with no atom moved."], "in_general": "The DFT code finds the band edges self-consistently with spin–orbit coupling, on the ground state's structure. A Rashba or other linear coefficient is half the slope at which the spins' branches part, from where time reversal joins them. In r²SCAN, split-off energies lie typically 5% under the measurements in Carrier and Wei (arXiv:cond-mat/0403409). One giant Rashba splitting matches Sakano's photoemission (arXiv:1205.3005). The gaps are too narrow. The DFT code gives the levels and spins. Our own scripts take their differences and slopes, and take the crystal field out of a split-off energy by Hopfield's model."}, "notes": ["The DFT code calculated the crystal again in r²SCAN with spin–orbit coupling, self-consistently and with no atom moved.", "The crystal has an inversion, which with time reversal keeps every level twofold, so no band's spins are split."], "structure": {"cell": {"a": 7.254, "b": 16.974, "c": 15.147, "beta": 125.58}, "sites": [["Cs", "4e", 0.1738, 0.0588, 0.3909], ["Cs", "4e", 0.2118, 0.6523, 0.4404], ["Zn", "4e", 0.1977, 0.1462, 0.7375], ["Ge", "4e", 0.3107, 0.6467, 0.7697], ["Ge", "4e", 0.4689, 0.0217, 0.1966], ["Ge", "4e", 0.4718, 0.6843, 0.207], ["S", "4e", 0.1984, 0.6453, 0.8757], ["S", "4e", 0.1578, 0.5433, 0.6508], ["S", "4e", 0.157, 0.7501, 0.1521], ["S", "4e", 0.3261, 0.0333, 0.8474], ["S", "4e", 0.317, 0.2358, 0.3357], ["S", "4e", 0.3515, 0.1417, 0.12], ["S", "4e", 0.3463, 0.5638, 0.1297], ["S", "4e", 0.32, 0.1483, 0.6264]], "relaxed_in": "r²SCAN+rVV10", "starting_structure": "a calculated one from the Open Quantum Materials Database"}, "values": {"band_gap_with_spin–orbit_coupling_in_r²SCAN_in_eV": 2.44, "split-off_energy_of_the_valence_edge_in_r²SCAN_in_eV": null, "spin_splitting_at_the_valence_edge_in_r²SCAN_in_meV": 0, "linear_coefficient_of_the_valence_edge's_spin_splitting_in_r²SCAN_in_eV_Å": 0, "share_of_Rashba's_pattern_in_the_valence_edge's_spins_in_r²SCAN_in_%": 0, "share_of_the_valence_edge's_spins_on_one_axis_in_r²SCAN_in_%": null, "overall_share_of_the_valence_edge's_spins_on_one_axis_in_r²SCAN_in_%": null, "split-off_energy_of_the_conduction_edge_in_r²SCAN_in_eV": null, "spin_splitting_at_the_conduction_edge_in_r²SCAN_in_meV": 0, "linear_coefficient_of_the_conduction_edge's_spin_splitting_in_r²SCAN_in_eV_Å": 0, "share_of_Rashba's_pattern_in_the_conduction_edge's_spins_in_r²SCAN_in_%": 0, "share_of_the_conduction_edge's_spins_on_one_axis_in_r²SCAN_in_%": null, "overall_share_of_the_conduction_edge's_spins_on_one_axis_in_r²SCAN_in_%": null, "valley_splitting_of_the_valence_edge_in_r²SCAN_in_meV": 0}, "notes_on_the_results": {"notes": ["Band gap with the coupling: 2.44 eV, indirect, from a point near k = (0.5, 0, −0.75) to Γ, against 2.44 eV without it. At the conduction edge's k-point the direct gap is only 63 meV wider. Here k is in the reciprocal axes of the conventional cell.", "Without the coupling, neither edge is a threefold level that lies clear of the other bands, so no split-off energy is given."]}, "run_times": {"this_calculation": ["r²SCAN single point, 2 runs (56 atoms): 27 s (8 k-points) and 47 s (36 k-points) on 16 vCPUs (Intel Xeon).", "r²SCAN single point with band energies, 3 runs (56 atoms, 8 k-points): from 26 s (bands at 17 k-points) to 2.3 min (bands at 34 k-points) on 16 vCPUs, summing to 3.4 min.", "r²SCAN+SOC single point with band energies (56 atoms, 8 k-points, with a search for the band edges over many further k-points): 3.2 min on 16 vCPUs (Intel Xeon).", "Together these used 2.1 vCPU-hours."]}}